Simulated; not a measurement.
{"formula": "Ca2NbVO6", "space_group": "P-1", "property": "electric field gradients and quadrupole couplings", "method": {"name": "r²SCAN+U (U = 1 eV on V)", "program": "dft", "known_error": "In our tests on 74 crystals, none a known magnet or with a U, 83 quadrupole couplings lay typically 10% from the measured ones, but small ones can be far off, and in four salts with nearly degenerate d orbitals Fe's Mössbauer splittings were mostly 1.6 to 3 times too large."}, "notes": ["The gradients are for atoms at rest. Vzz is the tensor's principal value of largest size. A coupling is the size of eQVzz/h, for the isotope's tabulated quadrupole moment Q (Stone, IAEA, INDC(NDS)-0833, 2021). A site's number counts its element's sites in the structure's order.", "The gradients are those of the magnetic state, whose order, uneven filling of the orbitals or slight distortion can give a site a gradient or an asymmetry that the structure's symmetry forbids. Where it makes a site's atoms differ, the largest is given. An NQR line leaves out the hyperfine field of that order, which would split it.", "The remaining notes are on the crystal's structure and ground state.", "In our tests on oxides, the gap in r²SCAN with a U missed measured ones by 0.5 eV on average, and was about as often too wide as too narrow.", "r²SCAN+U can choose the wrong magnetic order, or give one to a crystal that really has none.", "With a U, an order of the d orbitals can distort a crystal far more than it really does."], "caution": "The crystal's structure or ground state is in some doubt; see the notes after the results.", "structure": {"cell": {"a": 5.442, "b": 5.448, "c": 5.505, "alpha": 119.5, "beta": 119.34, "gamma": 90.31}, "sites": [["Ca", "2i", 0.2529, 0.733, 0.4871], ["Nb", "1a", 0, 0, 0], ["V", "1e", 0.5, 0.5, 0], ["O", "2i", 0.1954, 0.6938, 0.0004], ["O", "2i", 0.2606, 0.1562, 0.9167], ["O", "2i", 0.2939, 0.2917, 0.4913]], "relaxed_in": "r²SCAN+U (U = 1 eV on V)", "starting_structure": "a calculated one from the Alexandria database"}, "values": {"sites": {"Ca": {"Vzz_1e21_V_per_m2": -2.46, "asymmetry": 0.41, "isotope": "43Ca", "quadrupole_coupling_size_MHz": 2.43, "highest_NQR_line_MHz": 0.511}, "Nb": {"Vzz_1e21_V_per_m2": -3.06, "asymmetry": 0.22, "Vzz_axis": "at 18° to its shortest bond (to O)", "isotope": "93Nb", "quadrupole_coupling_size_MHz": 23.7, "highest_NQR_line_MHz": 3.93}, "V": {"Vzz_1e21_V_per_m2": -8.43, "asymmetry": 0.07, "isotope": "51V", "quadrupole_coupling_size_MHz": 10.6, "highest_NQR_line_MHz": 2.27}, "O1": {"Vzz_1e21_V_per_m2": 1.52, "asymmetry": 0.54, "isotope": "17O", "quadrupole_coupling_size_MHz": 0.942, "highest_NQR_line_MHz": 0.269}, "O2": {"Vzz_1e21_V_per_m2": -2.13, "asymmetry": 0.62, "isotope": "17O", "quadrupole_coupling_size_MHz": 1.32, "highest_NQR_line_MHz": 0.372}, "O3": {"Vzz_1e21_V_per_m2": 1.43, "asymmetry": 0.66, "isotope": "17O", "quadrupole_coupling_size_MHz": 0.888, "highest_NQR_line_MHz": 0.249}}}, "ground_state": {"method": "r²SCAN+U", "program": "dft", "energy_above_hull_meV_per_atom": 17, "magnetic_order": "antiferromagnetic"}, "notes_on_the_results": {"notes": ["By Löwdin's projections, Nb's d orbitals hold 3.13 electrons, and dxy + dx²−y² − (dxz + dyz)/2 − dz² is −0.04, with z along the axis of Vzz. These counts move charge from anions to cations, so they compare only between sites with like neighbours, and to about 0.03 electron. A positive imbalance makes Vzz more positive, but uneven p orbitals, which aren't counted, often outweigh it.", "The remaining notes are on the crystal's structure and ground state.", "The crystal's relaxation began in space group C2/m with 10 atoms in the primitive cell, and didn't keep that symmetry.", "The crystal lies 17 meV per atom above another structure of this formula, one from Alexandria in space group P2_1/c.", "The electrons with a U may settle in several states, and this is the lowest that a search found in this cell."]}, "run_times": {"this_property": ["r²SCAN+U single point with electric field gradients (20 atoms, 192 k-points, spin-polarised): 47 s on 16 vCPUs (AMD EPYC).", "r²SCAN+U single point (20 atoms, 192 k-points, spin-polarised): 60 s on 16 vCPUs (AMD EPYC).", "Together these used 29 vCPU-minutes."]}}